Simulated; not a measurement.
{"formula": "K2LiGaF6", "space_group": "Fm-3m", "property": "point defect", "of": {"defect": "F vacancy"}, "method": {"name": "r²SCAN supercell at one k-point, searched from several starting structures in PBEsol, corrected for its size, and set against HSE06's band edges", "program": "VASP 6.6.1, with our DFT code for the band edges and the permittivity, and pydefect 0.10.1 for the correction", "known_error": "Seven anion vacancies' levels were 0.6 eV from measured ones on average; formation energies were 0.5 eV off for Schottky and Frenkel pairs, nearly all in halides, and a like calculation of neutral oxygen vacancies was 0.8 eV off."}, "notes": ["Charges from +1 to −1 were calculated, in a supercell of 60 atoms whose images lie 9.7 Å apart. There, at one mean-value k-point, away from Γ, VASP relaxed seven defect structures with PBEsol, and then, with r²SCAN, the best at each charge that the defect held. A relaxation stops, often at its first step in the second functional, once it is predicted to gain under 4 meV more in the first or 8 meV in the second, and that gain is counted. One that runs out of steps may have up to 50 meV left. The size correction (after Kumagai and Oba) uses a static permittivity of 7.3.", "The remaining notes are on the crystal's structure and ground state.", "The gap of a halide in r²SCAN is typically 25 to 35% too narrow, by our tests."], "caution": "Some of these results are doubtful; see the notes after them.", "structure": {"cell": {"a": 7.926}, "sites": [["K", "8c", 0.25, 0.25, 0.25], ["Li", "4a", 0, 0, 0], ["Ga", "4b", 0.5, 0.5, 0.5], ["F", "24e", 0.2604, 0, 0]], "relaxed_in": "r²SCAN", "starting_structure": "a calculated one from the Materials Project"}, "values": {"host_band_gap_eV": 9.03, "stable_charges": [1, 0, -1], "transition_levels": [{"charges": "+1/0", "above_valence_band_eV": 6.19, "below_conduction_band_eV": 2.84}, {"charges": "0/-1", "above_valence_band_eV": 6.63, "below_conduction_band_eV": 2.39}], "formation_energy_with_fermi_level_at_valence_band_top_eV": {"+1": -4.53, "0": 1.66, "-1": 8.29}, "formation_energy_with_fermi_level_in_mid_gap_eV": -0.01, "growth_for_these_energies": {"favours_the_defect": "most", "chemical_potentials_from_elements_at_0_K_eV": {"F": -4.38}, "in_equilibrium_with": ["elemental Ga", "solid LiF from the Materials Project", "solid KF from the Materials Project"]}, "opposite_growth": {"chemical_potentials_from_elements_at_0_K_eV": {"F": -1.09}, "in_equilibrium_with": ["F₂ gas at 1000 K and 1 bar"], "adds_to_formation_energy_eV": 3.29}, "unpaired_electrons": {"+1": 0, "0": 1, "-1": 0}, "capture_of_a_carrier": {"charge_before": 0, "captures": "hole", "zero_phonon_line_eV": 6.19, "relaxation_energy_eV": 2.39, "mean_phonon_energy_meV": 45, "huang_rhys_factor": 53.1, "classical_barrier_to_nonradiative_capture_eV": 1.51, "emission_peak_if_radiative_eV": 3.8, "emission_width_at_300_K_eV": 0.92}}, "ground_state": {"method": "r²SCAN", "program": "our DFT code", "energy_above_hull_meV_per_atom": 0, "magnetic_order": "none"}, "notes_on_the_results": {"notes": ["Aligned by the mean electrostatic potential, HSE06's valence-band top lies 1.11 eV below r²SCAN's, and its conduction-band bottom 0.34 eV above r²SCAN's, whose gap is 7.58 eV with the supercell's settings. Unless it is said below, a deep level stays put while those edges move, so its depth changes by that edge's shift.", "At a charge of +1, its nearest Ga (at first 1.90 Å away) moves about 0.2 Å outwards, and its nearest Li (at first 2.06 Å away) moves about 0.25 Å outwards. At a charge of 0, with one unpaired electron and 52% of the atoms' spin on one Ga, its nearest Ga (at first 1.90 Å away) moves about 0.1 Å inwards, and its nearest Li (at first 2.06 Å away) moves about 0.2 Å outwards. At a charge of −1, its nearest Ga (at first 1.90 Å away) moves about 0.45 Å inwards, and its nearest Li (at first 2.06 Å away) moves about 0.15 Å outwards.", "At a charge of 0 the defect can capture a hole from the valence-band top, which frees 6.19 eV. The atoms then move, by 3.7 amu^½ Å in mass-weighted distance, and give 2.39 eV to phonons, so the emission peaks at 3.80 eV. Of that relaxation, 0.70 eV is the correction for the cell's size, mostly for the ions' polarisation beyond it. The motion and its forces are only those within the cell. By the forces that set off that motion, the phonons' mean energy is 45 meV, and so the Huang–Rhys factor is 53. That makes the band 0.77 eV wide at half its height in the cold, and 0.92 eV at 300 K. The two states' parabolas cross 1.5 eV up, which is the classical barrier to capture without light. Any error in HSE06's gap passes into these energies. Stiff modes rule the phonons' mean energy, so the Huang–Rhys factor is a lower bound. The hole is taken from its band's edge, though by this method it first traps itself in this crystal, by 1.59 eV, which would lower the zero-phonon line by as much. In our tests in GaN, this method's emission peaks were 0.15 to 0.9 eV too low.", "F₂ is taken as no richer than at 1000 K and 1 bar, and all else is at 0 K. With the Fermi level less than 4.53 eV above the valence-band top, or less than 0.74 eV below the conduction-band bottom, its energy is below zero, so it would form until it had pushed the Fermi level back.", "HSE06 often makes so wide a gap too narrow, by a few tenths of an eV or, in the widest, by over 2 eV, so levels may lie further from one edge or both than is given, and one just inside the true gap may be missed. The edges' error also passes into the formation energies of charged states, and of those with a shallow or localised carrier."]}, "run_times": {"this_property": ["Our DFT code, r²SCAN single point (10 atoms, 4×4×4 k-mesh): 4 s on 4 vCPUs (Intel Xeon 6975P-C).", "Our DFT code, HSE06 single point (10 atoms, 4×4×4 k-mesh): 14 s on 16 vCPUs (Intel Xeon).", "Our DFT code, r²SCAN single point with band energies (10 atoms, 5×5×5 k-mesh, bands at 4 k-points): 8 s on 4 vCPUs (Intel Xeon).", "Our DFT code, r²SCAN DFPT Γ-point phonons, permittivity and Born charges with their ground state (10 atoms, 4×4×4 k-mesh, further k-points of its own for the field's response): 56 s on 4 vCPUs (Intel Xeon).", "pydefect, finite-size charge corrections, 8 runs: 2 to 4 s each on 4 vCPUs, summing to 21 s.", "Its runs, timed or not, include those on the perfect crystal, and any on an element, but not those behind its hull of competing phases."]}}